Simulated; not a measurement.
{"formula": "LaRu2Si2", "space_group": "I4/mmm", "property": "electron–phonon coupling and superconductivity", "method": {"name": "Harmonic phonons and their coupling to the electrons by linear response in r²SCAN, without spin–orbit coupling, and then the isotropic Eliashberg equations, with an assumed μ* of 0.13, the conventional value (arXiv:cond-mat/9604124), which we take at the phonons' root mean square energy", "program": "dft", "known_error": "In our tests on 39 superconductors it gave 0.3 to 5.5 times the measured transition temperature, and typically 1.3 times, on 20 its λ was typically 1.5 times the value inferred from experiment, and a few metals that hardly superconduct, or don't, got transitions of up to 12 K."}, "notes": ["The mesh of phonons stands for a supercell 12 Å wide. The electrons' smearing of 0.4 eV, with which the phonons were calculated, can hide a weak charge-density wave. For the sums over the Fermi surface, the phonons and their coupling were interpolated onto a much denser mesh.", "A transition temperature of zero means that none was found down to 0.1 K."], "values": {"electron_phonon_coupling_lambda": 0.25, "lambda_by_the_element_that_moves": {"La": 0.08, "Ru": 0.1, "Si": 0.07}, "three_lowest_branches_share_of_lambda_percent": 31, "most_strongly_coupled_share_of_the_zone_that_gives_half_of_lambda_percent": 44, "superconducting_temperature_K": 0.0, "superconducting_temperature_at_other_mu_star_K": {"0.10": 0, "0.16": 0}, "superconducting_temperature_anisotropic_K": 0.0, "sommerfeld_coefficient_with_phonon_enhancement_mJ_per_K2_per_mol_of_formula_units": 5.3, "states_of_both_spins_at_fermi_level_per_eV_per_atom": 0.36, "plasma_energy_eV": 4.2, "root_mean_square_fermi_speed_1e6_m_per_s": 0.58, "coupling_weighted_logarithmic_mean_phonon_energy_meV": 19, "coupling_weighted_root_mean_square_phonon_energy_meV": 26, "lambda_times_mean_square_phonon_energy_meV2": 170, "phonon_energy_below_which_half_of_lambda_lies_meV": 16, "highest_phonon_energy_meV": 49}, "measured": ["Measured: Sommerfeld coefficient 1.3 mJ/(K²·mol of atoms) (ThCr2Si2 type)."], "structure": {"cell": {"a": 4.228, "c": 10}, "sites": [["La", "2a", 0, 0, 0], ["Ru", "4d", 0, 0.5, 0.25], ["Si", "4e", 0, 0, 0.3583]], "relaxed_in": "r²SCAN", "starting_structure": "a calculated one from the Materials Project"}, "ground_state": {"method": "r²SCAN", "program": "dft", "energy_above_hull_meV_per_atom": 0, "magnetic_order": "none"}, "notes_on_the_results": {"notes": ["With an eighth of the points on the mesh for the Fermi surface, λ comes out within 1%. The full mesh's density of states is within 3% of the converged one. The phonons' own mesh wasn't refined. At q = (0.5, 0, 0.5) in the reciprocal axes of the cell that is given, where a distortion would double the primitive cell, the phonons are merely interpolated, so an instability there could be missed."]}, "run_times": {"this_property": ["r²SCAN single point, 2 runs (5 atoms): 4 s (128 k-points) and 7 s (972 k-points) on 4 vCPUs (AMD EPYC).", "r²SCAN relaxation (5 atoms, 512 k-points, 4 steps): 9 s on 4 vCPUs (AMD EPYC).", "r²SCAN DFPT electron–phonon coupling with its ground state, Boltzmann resistivity and Eliashberg equations (5 atoms, 432 k-points, 16-point q-mesh, 8,192-point fine k- and q-mesh): 33 min on 16 vCPUs (AMD EPYC).", "Together these used 8.9 vCPU-hours."]}}